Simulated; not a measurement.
{"series": "on hydroxylated monoclinic ZrO₂(001), with 7.5 bridging OH per nm²: first a precursor of Hf binds at O–H and loses NMe₂ as HNMe₂; and in this step H₂O replaces the grafted group's NMe₂ with OH, releasing HNMe₂", "what_changes": "the rest of the precursor", "about": "These values are gathered from the members' own records, and the series may have further members that aren't given here. A pair of members is compared in the methods that have both. The methods disagree on it if two put it in opposite orders, each by more than any stated margin, and it's otherwise too close to tell if one is within that margin. Signs are counted likewise. A percentage is null where the mean size is within the margin. Agreement between methods doesn't show that they're right.", "quantities": [{"quantity": "the barrier from the lowest earlier minimum on the surface to the saddle, in eV", "methods_and_checks": ["Plane-wave PAW DFT on slabs in the DFT code, with no zero-point terms. A learned potential proposed the structures, r²SCAN+rVV10 converged them, and any other method is a single point on those. This sort of step missed our check against measurements. Against 4 measured apparent activation energies, of silanes with silica's OH and of water with Al–CH₃, with zero-point terms added, r²SCAN+rVV10 was off by 0.27 eV on average (31% of their mean size), and too low in 2. On the same structures the error was 0.26 eV (30%) in HSE06-D3(BJ), 0.28 eV (33%) in rev-vdW-DF2, 0.48 eV (56%) in RPBE. Of 5 differences over 0.3 eV between those cases, r²SCAN+rVV10 had the right sign in 3, and was off by 0.45 eV (55%) on average. One reference was measured in supercritical CO₂, and one is our slope through two measured rates. No barrier of a metal precursor, or on a nitride, was checked. As a rough test of energies, one molecule's ligand exchanges in r²SCAN+rVV10 released this share of a whole cycle's measured heat, which includes the film's condensation: 72% for Al₂O₃. RPBE has no dispersion term, so can put a state that dispersion binds, as it does a large adsorbed molecule, far too high. The methods' agreement is therefore also counted without it."], "members": [{"member": "Hf(NMe₂)₄", "note": "Its own record lists a doubt. Its largest rise ends at a product far above its lowest. Its barrier is out of a deeper well, in which a bond has already changed.", "r²SCAN+rVV10": 0.27, "HSE06-D3(BJ)": 0.3, "rev-vdW-DF2": 0.29, "RPBE": 0.34, "ωB97M-V": 0.25}, {"member": "HfCp(NMe₂)₃", "note": "Its own record lists a doubt. It counts from the gas bound at another site. Its saddle is very loose, or another motion's.", "r²SCAN+rVV10": 1.06, "HSE06-D3(BJ)": 0.93, "rev-vdW-DF2": 0.98, "RPBE": 0.83, "ωB97M-V": 1.17}], "agreement": {"margin": 0.03, "all methods but RPBE": {"on_each_member's_sign": {"agree": 2, "disagree": 0}, "on_each_pair's_order": {"agree": 1, "disagree": 0}}, "all methods": {"on_each_member's_sign": {"agree": 2, "disagree": 0}, "on_each_pair's_order": {"agree": 1, "disagree": 0}}, "HSE06-D3(BJ) against r²SCAN+rVV10": {"on_each_member's_sign": {"agree": 2, "disagree": 0}, "on_each_pair's_order": {"agree": 1, "disagree": 0}, "mean_difference": -0.05, "mean_absolute_difference_as_percent_of_the_mean_size": 12.0, "mean_absolute_difference_in_changes_between_members_as_percent_of_their_mean_size": 20.3}, "rev-vdW-DF2 against r²SCAN+rVV10": {"on_each_member's_sign": {"agree": 2, "disagree": 0}, "on_each_pair's_order": {"agree": 1, "disagree": 0}, "mean_difference": -0.03, "mean_absolute_difference_as_percent_of_the_mean_size": 7.5, "mean_absolute_difference_in_changes_between_members_as_percent_of_their_mean_size": 12.7}, "ωB97M-V against r²SCAN+rVV10": {"on_each_member's_sign": {"agree": 2, "disagree": 0}, "on_each_pair's_order": {"agree": 1, "disagree": 0}, "mean_difference": 0.045, "mean_absolute_difference_as_percent_of_the_mean_size": 9.8, "mean_absolute_difference_in_changes_between_members_as_percent_of_their_mean_size": 16.5}, "RPBE against r²SCAN+rVV10": {"on_each_member's_sign": {"agree": 2, "disagree": 0}, "on_each_pair's_order": {"agree": 1, "disagree": 0}, "mean_difference": -0.08, "mean_absolute_difference_as_percent_of_the_mean_size": 22.6, "mean_absolute_difference_in_changes_between_members_as_percent_of_their_mean_size": 38.0}}}, {"quantity": "the largest rise on the whole way from the reactants to the products, any desorption included, in eV", "methods_and_checks": ["Plane-wave PAW DFT on slabs in the DFT code, with no zero-point terms. A learned potential proposed the structures, r²SCAN+rVV10 converged them, and any other method is a single point on those. This sort of step missed our check against measurements. Against 4 measured apparent activation energies, of silanes with silica's OH and of water with Al–CH₃, with zero-point terms added, r²SCAN+rVV10 was off by 0.27 eV on average (31% of their mean size), and too low in 2. On the same structures the error was 0.26 eV (30%) in HSE06-D3(BJ), 0.28 eV (33%) in rev-vdW-DF2, 0.48 eV (56%) in RPBE. Of 5 differences over 0.3 eV between those cases, r²SCAN+rVV10 had the right sign in 3, and was off by 0.45 eV (55%) on average. One reference was measured in supercritical CO₂, and one is our slope through two measured rates. No barrier of a metal precursor, or on a nitride, was checked. As a rough test of energies, one molecule's ligand exchanges in r²SCAN+rVV10 released this share of a whole cycle's measured heat, which includes the film's condensation: 72% for Al₂O₃. RPBE has no dispersion term, so can put a state that dispersion binds, as it does a large adsorbed molecule, far too high. The methods' agreement is therefore also counted without it."], "members": [{"member": "Hf(NMe₂)₄", "note": "Its own record lists a doubt. Its largest rise ends at a product far above its lowest. Its barrier is out of a deeper well, in which a bond has already changed.", "r²SCAN+rVV10": 1.06, "HSE06-D3(BJ)": 1.08, "rev-vdW-DF2": 0.94, "RPBE": 0.34, "ωB97M-V": 1.11}, {"member": "HfCp(NMe₂)₃", "note": "Its own record lists a doubt. It counts from the gas bound at another site. Its saddle is very loose, or another motion's.", "r²SCAN+rVV10": 1.06, "HSE06-D3(BJ)": 0.93, "rev-vdW-DF2": 0.98, "RPBE": 0.83, "ωB97M-V": 1.17}], "agreement": {"margin": 0.03, "all methods but RPBE": {"on_each_member's_sign": {"agree": 2, "disagree": 0}, "on_each_pair's_order": {"agree": 0, "disagree": 1}}, "all methods": {"on_each_member's_sign": {"agree": 2, "disagree": 0}, "on_each_pair's_order": {"agree": 0, "disagree": 1}}, "HSE06-D3(BJ) against r²SCAN+rVV10": {"on_each_member's_sign": {"agree": 2, "disagree": 0}, "on_each_pair's_order": {"agree": 0, "disagree": 0, "too_close_to_tell": 1}, "mean_difference": -0.055, "mean_absolute_difference_as_percent_of_the_mean_size": 7.1, "mean_absolute_difference_in_changes_between_members_as_percent_of_their_mean_size": null}, "rev-vdW-DF2 against r²SCAN+rVV10": {"on_each_member's_sign": {"agree": 2, "disagree": 0}, "on_each_pair's_order": {"agree": 0, "disagree": 0, "too_close_to_tell": 1}, "mean_difference": -0.1, "mean_absolute_difference_as_percent_of_the_mean_size": 9.4, "mean_absolute_difference_in_changes_between_members_as_percent_of_their_mean_size": null}, "ωB97M-V against r²SCAN+rVV10": {"on_each_member's_sign": {"agree": 2, "disagree": 0}, "on_each_pair's_order": {"agree": 0, "disagree": 0, "too_close_to_tell": 1}, "mean_difference": 0.08, "mean_absolute_difference_as_percent_of_the_mean_size": 7.5, "mean_absolute_difference_in_changes_between_members_as_percent_of_their_mean_size": null}, "RPBE against r²SCAN+rVV10": {"on_each_member's_sign": {"agree": 2, "disagree": 0}, "on_each_pair's_order": {"agree": 0, "disagree": 0, "too_close_to_tell": 1}, "mean_difference": -0.475, "mean_absolute_difference_as_percent_of_the_mean_size": 44.8, "mean_absolute_difference_in_changes_between_members_as_percent_of_their_mean_size": null}}}, {"quantity": "the saddle's energy from the gas, in eV", "methods_and_checks": ["Plane-wave PAW DFT on slabs in the DFT code, with no zero-point terms. A learned potential proposed the structures, r²SCAN+rVV10 converged them, and any other method is a single point on those. This sort of step missed our check against measurements. Against 4 measured apparent activation energies, of silanes with silica's OH and of water with Al–CH₃, with zero-point terms added, r²SCAN+rVV10 was off by 0.27 eV on average (31% of their mean size), and too low in 2. On the same structures the error was 0.26 eV (30%) in HSE06-D3(BJ), 0.28 eV (33%) in rev-vdW-DF2, 0.48 eV (56%) in RPBE. Of 5 differences over 0.3 eV between those cases, r²SCAN+rVV10 had the right sign in 3, and was off by 0.45 eV (55%) on average. One reference was measured in supercritical CO₂, and one is our slope through two measured rates. No barrier of a metal precursor, or on a nitride, was checked. As a rough test of energies, one molecule's ligand exchanges in r²SCAN+rVV10 released this share of a whole cycle's measured heat, which includes the film's condensation: 72% for Al₂O₃. RPBE has no dispersion term, so can put a state that dispersion binds, as it does a large adsorbed molecule, far too high. The methods' agreement is therefore also counted without it."], "members": [{"member": "Hf(NMe₂)₄", "note": "Its own record lists a doubt. Its largest rise ends at a product far above its lowest. Its barrier is out of a deeper well, in which a bond has already changed.", "r²SCAN+rVV10": -0.94, "HSE06-D3(BJ)": -0.81, "rev-vdW-DF2": -0.79, "RPBE": -0.11, "ωB97M-V": -0.88}, {"member": "HfCp(NMe₂)₃", "note": "Its own record lists a doubt. Its saddle is very loose, or another motion's.", "r²SCAN+rVV10": 0.1, "HSE06-D3(BJ)": 0.08, "rev-vdW-DF2": 0.15, "RPBE": 0.62, "ωB97M-V": 0.23}], "agreement": {"margin": 0.03, "all methods but RPBE": {"on_each_member's_sign": {"agree": 2, "disagree": 0}, "on_each_pair's_order": {"agree": 1, "disagree": 0}}, "all methods": {"on_each_member's_sign": {"agree": 2, "disagree": 0}, "on_each_pair's_order": {"agree": 1, "disagree": 0}}, "HSE06-D3(BJ) against r²SCAN+rVV10": {"on_each_member's_sign": {"agree": 2, "disagree": 0}, "on_each_pair's_order": {"agree": 1, "disagree": 0}, "mean_difference": 0.055, "mean_absolute_difference_as_percent_of_the_mean_size": 14.4, "mean_absolute_difference_in_changes_between_members_as_percent_of_their_mean_size": 14.4}, "rev-vdW-DF2 against r²SCAN+rVV10": {"on_each_member's_sign": {"agree": 2, "disagree": 0}, "on_each_pair's_order": {"agree": 1, "disagree": 0}, "mean_difference": 0.1, "mean_absolute_difference_as_percent_of_the_mean_size": 19.2, "mean_absolute_difference_in_changes_between_members_as_percent_of_their_mean_size": 9.6}, "ωB97M-V against r²SCAN+rVV10": {"on_each_member's_sign": {"agree": 2, "disagree": 0}, "on_each_pair's_order": {"agree": 1, "disagree": 0}, "mean_difference": 0.095, "mean_absolute_difference_as_percent_of_the_mean_size": 18.3, "mean_absolute_difference_in_changes_between_members_as_percent_of_their_mean_size": 6.7}, "RPBE against r²SCAN+rVV10": {"on_each_member's_sign": {"agree": 2, "disagree": 0}, "on_each_pair's_order": {"agree": 1, "disagree": 0}, "mean_difference": 0.675, "mean_absolute_difference_as_percent_of_the_mean_size": 129.8, "mean_absolute_difference_in_changes_between_members_as_percent_of_their_mean_size": 29.8}}}, {"quantity": "the adsorption energy, in eV", "methods_and_checks": ["Plane-wave PAW DFT on slabs in the DFT code, with no zero-point terms. A learned potential proposed the structures, r²SCAN+rVV10 converged them, and any other method is a single point on those. This sort of step missed our check against measurements. Against 4 measured apparent activation energies, of silanes with silica's OH and of water with Al–CH₃, with zero-point terms added, r²SCAN+rVV10 was off by 0.27 eV on average (31% of their mean size), and too low in 2. On the same structures the error was 0.26 eV (30%) in HSE06-D3(BJ), 0.28 eV (33%) in rev-vdW-DF2, 0.48 eV (56%) in RPBE. Of 5 differences over 0.3 eV between those cases, r²SCAN+rVV10 had the right sign in 3, and was off by 0.45 eV (55%) on average. One reference was measured in supercritical CO₂, and one is our slope through two measured rates. No barrier of a metal precursor, or on a nitride, was checked. As a rough test of energies, one molecule's ligand exchanges in r²SCAN+rVV10 released this share of a whole cycle's measured heat, which includes the film's condensation: 72% for Al₂O₃. RPBE has no dispersion term, so can put a state that dispersion binds, as it does a large adsorbed molecule, far too high. The methods' agreement is therefore also counted without it."], "members": [{"member": "Hf(NMe₂)₄", "note": "Its own record lists a doubt. Its largest rise ends at a product far above its lowest. Its barrier is out of a deeper well, in which a bond has already changed.", "r²SCAN+rVV10": -0.98, "HSE06-D3(BJ)": -0.85, "rev-vdW-DF2": -0.81, "RPBE": -0.13, "ωB97M-V": -0.98}, {"member": "HfCp(NMe₂)₃", "note": "Its own record lists a doubt.", "r²SCAN+rVV10": -0.96, "HSE06-D3(BJ)": -0.85, "rev-vdW-DF2": -0.82, "RPBE": -0.21, "ωB97M-V": -0.94}], "agreement": {"margin": 0.03, "all methods but RPBE": {"on_each_member's_sign": {"agree": 2, "disagree": 0}, "on_each_pair's_order": {"agree": 0, "disagree": 0, "too_close_to_tell": 1}}, "all methods": {"on_each_member's_sign": {"agree": 2, "disagree": 0}, "on_each_pair's_order": {"agree": 0, "disagree": 1}}, "HSE06-D3(BJ) against r²SCAN+rVV10": {"on_each_member's_sign": {"agree": 2, "disagree": 0}, "on_each_pair's_order": {"agree": 0, "disagree": 0, "too_close_to_tell": 1}, "mean_difference": 0.12, "mean_absolute_difference_as_percent_of_the_mean_size": 12.4, "mean_absolute_difference_in_changes_between_members_as_percent_of_their_mean_size": null}, "rev-vdW-DF2 against r²SCAN+rVV10": {"on_each_member's_sign": {"agree": 2, "disagree": 0}, "on_each_pair's_order": {"agree": 0, "disagree": 0, "too_close_to_tell": 1}, "mean_difference": 0.155, "mean_absolute_difference_as_percent_of_the_mean_size": 16.0, "mean_absolute_difference_in_changes_between_members_as_percent_of_their_mean_size": null}, "ωB97M-V against r²SCAN+rVV10": {"on_each_member's_sign": {"agree": 2, "disagree": 0}, "on_each_pair's_order": {"agree": 0, "disagree": 0, "too_close_to_tell": 1}, "mean_difference": 0.01, "mean_absolute_difference_as_percent_of_the_mean_size": 1.0, "mean_absolute_difference_in_changes_between_members_as_percent_of_their_mean_size": null}, "RPBE against r²SCAN+rVV10": {"on_each_member's_sign": {"agree": 2, "disagree": 0}, "on_each_pair's_order": {"agree": 0, "disagree": 0, "too_close_to_tell": 1}, "mean_difference": 0.8, "mean_absolute_difference_as_percent_of_the_mean_size": 82.5, "mean_absolute_difference_in_changes_between_members_as_percent_of_their_mean_size": null}}}, {"quantity": "the reaction energy, in eV", "methods_and_checks": ["Plane-wave PAW DFT on slabs in the DFT code, with no zero-point terms. A learned potential proposed the structures, r²SCAN+rVV10 converged them, and any other method is a single point on those. This sort of step missed our check against measurements. Against 4 measured apparent activation energies, of silanes with silica's OH and of water with Al–CH₃, with zero-point terms added, r²SCAN+rVV10 was off by 0.27 eV on average (31% of their mean size), and too low in 2. On the same structures the error was 0.26 eV (30%) in HSE06-D3(BJ), 0.28 eV (33%) in rev-vdW-DF2, 0.48 eV (56%) in RPBE. Of 5 differences over 0.3 eV between those cases, r²SCAN+rVV10 had the right sign in 3, and was off by 0.45 eV (55%) on average. One reference was measured in supercritical CO₂, and one is our slope through two measured rates. No barrier of a metal precursor, or on a nitride, was checked. As a rough test of energies, one molecule's ligand exchanges in r²SCAN+rVV10 released this share of a whole cycle's measured heat, which includes the film's condensation: 72% for Al₂O₃. RPBE has no dispersion term, so can put a state that dispersion binds, as it does a large adsorbed molecule, far too high. The methods' agreement is therefore also counted without it."], "members": [{"member": "Hf(NMe₂)₄", "note": "Its own record lists a doubt. Its largest rise ends at a product far above its lowest. Its barrier is out of a deeper well, in which a bond has already changed.", "r²SCAN+rVV10": -0.96, "HSE06-D3(BJ)": -0.88, "rev-vdW-DF2": -0.95, "RPBE": -1.76, "ωB97M-V": -0.91}, {"member": "HfCp(NMe₂)₃", "note": "Its own record lists a doubt.", "r²SCAN+rVV10": -1.15, "HSE06-D3(BJ)": -1.07, "rev-vdW-DF2": -1.18, "RPBE": -2.03, "ωB97M-V": -1.03}], "agreement": {"margin": 0.03, "all methods but RPBE": {"on_each_member's_sign": {"agree": 2, "disagree": 0}, "on_each_pair's_order": {"agree": 1, "disagree": 0}}, "all methods": {"on_each_member's_sign": {"agree": 2, "disagree": 0}, "on_each_pair's_order": {"agree": 1, "disagree": 0}}, "HSE06-D3(BJ) against r²SCAN+rVV10": {"on_each_member's_sign": {"agree": 2, "disagree": 0}, "on_each_pair's_order": {"agree": 1, "disagree": 0}, "mean_difference": 0.08, "mean_absolute_difference_as_percent_of_the_mean_size": 7.6, "mean_absolute_difference_in_changes_between_members_as_percent_of_their_mean_size": 0.0}, "rev-vdW-DF2 against r²SCAN+rVV10": {"on_each_member's_sign": {"agree": 2, "disagree": 0}, "on_each_pair's_order": {"agree": 1, "disagree": 0}, "mean_difference": -0.01, "mean_absolute_difference_as_percent_of_the_mean_size": 1.9, "mean_absolute_difference_in_changes_between_members_as_percent_of_their_mean_size": 21.1}, "ωB97M-V against r²SCAN+rVV10": {"on_each_member's_sign": {"agree": 2, "disagree": 0}, "on_each_pair's_order": {"agree": 1, "disagree": 0}, "mean_difference": 0.085, "mean_absolute_difference_as_percent_of_the_mean_size": 8.1, "mean_absolute_difference_in_changes_between_members_as_percent_of_their_mean_size": 36.8}, "RPBE against r²SCAN+rVV10": {"on_each_member's_sign": {"agree": 2, "disagree": 0}, "on_each_pair's_order": {"agree": 1, "disagree": 0}, "mean_difference": -0.84, "mean_absolute_difference_as_percent_of_the_mean_size": 79.6, "mean_absolute_difference_in_changes_between_members_as_percent_of_their_mean_size": 42.1}}}]}